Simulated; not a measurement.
{"formula": "HfNiSi", "space_group": "Pnma", "property": "orbital make-up of the electronic states", "method": {"name": "r²SCAN, with Löwdin's projections of the states", "program": "our DFT code", "known_error": "In our tests on 61 crystals, our DFT code and VASP agreed within 0.05 eV on a centre and 1 point on a share nine times in ten, but another choice of orbitals often changes a share by 10 to 60% of itself, and typically moves a centre by 0.1 eV, or by 0.3 for an early metal's d and 0.7 for a metal's p."}, "notes": ["Our DFT code projects the states on free atoms' orbitals, made orthogonal by Löwdin's method, and our own script averages over energy, so counts and shares are approximate.", "A shell's centre is the mean energy of the middle 80% of its filled states, over all its element's atoms, and its marks are the means around their 10% and 90% points. Its count includes its share of the bonds, so a formally empty shell has one too.", "Energies are from the Fermi level, and states are counted down to −12 eV, or −17 for Hf 5d and Si 3p. A shell may have gaps between its marks, so its centre is a mean and needn't be a level. Weight in a distant band can pull a mark far out, and the centre too.", "Densities of states are of both spins, and are converged to about 5%, except beside narrow peaks and in dips. Those at the Fermi level are averaged over about 0.1 eV, so beside a steep edge they take in its tail.", "The rest of the states lies in shells that aren't named, such as most elements' outer s, or in no orbital, as between the atoms. Most metals' empty p shells aren't projected on, so their neighbours' counts and shares take in part of that weight.", "These states are calculated without spin–orbit coupling, which would split Hf 5d."], "caution": "The crystal's structure or ground state is in some doubt; see the notes after the results.", "structure": {"cell": {"a": 6.393, "b": 3.771, "c": 7.18}, "sites": [["Hf", "4c", 0.0166, 0.25, 0.1856], ["Ni", "4c", 0.1399, 0.25, 0.5616], ["Si", "4c", 0.2725, 0.25, 0.8859]], "relaxed_in": "r²SCAN", "starting_structure": "a calculated one from the Materials Project"}, "values": {"filled_shells": {"Hf 5d": {"electrons_per_atom": 3.2, "centre_eV": -2.85, "lower_mark_eV": -7.3, "upper_mark_eV": -0.6}, "Ni 3d": {"electrons_per_atom": 8.8, "centre_eV": -2.58, "lower_mark_eV": -4.1, "upper_mark_eV": -1.2}, "Si 3p": {"electrons_per_atom": 3.2, "centre_eV": -3.77, "lower_mark_eV": -6.1, "upper_mark_eV": -1.2}}, "states_at_the_fermi_level_per_eV_per_atom": 0.12, "mean_states_per_eV_per_atom_in_ranges_from_the_fermi_level": {"−1.5 to 0 eV": 0.59, "−0.3 to 0 eV": 0.14, "0 to 0.3 eV": 0.44, "0 to 1.5 eV": 0.45}, "shares_at_the_fermi_level_percent": {"Hf 5d": 44, "Ni 3d": 39, "Si 3p": 12, "the rest": 5}, "states_at_the_fermi_level_per_eV_per_atom_of_its_element": {"Hf 5d": 0.16, "Ni 3d": 0.14, "Si 3p": 0.045}}, "ground_state": {"method": "r²SCAN", "program": "our DFT code", "energy_above_hull_meV_per_atom": 0, "magnetic_order": "none"}, "notes_on_the_results": {"notes": ["Within 1.5 eV of the Fermi level the density of states, per eV and atom and averaged over about 0.1 eV, is highest (1.00) at −0.75 eV. Within 1.5 eV of the Fermi level it is lowest (0.090) at −0.10 eV.", "The remaining notes are on the crystal's structure and ground state.", "Learned potentials relaxed some other structures of this formula and put them higher, and DFT didn't calculate them, so one may still be lower."]}, "run_times": {"this_property": ["Our DFT code, r²SCAN single point with density of states (12 atoms, 300 k-points, 1,683-point k-mesh for the density of states): 33 s on 16 vCPUs (AMD EPYC)."]}}